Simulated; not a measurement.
{"formula": "CsIr2Sb2", "space_group": "I4/mmm", "property": "Mössbauer parameters", "of": {"nucleus": "193Ir"}, "method": {"name": "r²SCAN+rVV10", "program": "dft", "known_error": "These runs use's own PAW data, which differ from the ground state's."}, "notes": ["Spin–orbit coupling is left out, which can move the gradients at and beside Ir and Sb. In our tests it moved some heavy elements' by next to nothing, and Bi's in Bi₂Se₃ by over half."], "values": {"sites": {"Ir": {"isomer_shift_mm_per_s": -0.88, "quadrupole_splitting_mm_per_s": 1.97, "Vzz_1e21_V_per_m2": 12.8, "asymmetry": 0, "Vzz_axis": "along c"}}}, "structure": {"cell": {"a": 4.166, "c": 15.716}, "sites": [["Cs", "2a", 0, 0, 0], ["Ir", "4d", 0, 0.5, 0.25], ["Sb", "4e", 0, 0, 0.3481]], "relaxed_in": "r²SCAN+rVV10", "starting_structure": "a calculated one, made by putting other elements into a structure from the Materials Project or the Crystallography Open Database and relaxing it with the learned potential PET-OMat"}, "ground_state": {"method": "r²SCAN+rVV10", "program": "dft", "energy_above_hull_meV_per_atom": 11, "magnetic_order": "none"}, "notes_on_the_results": {"notes": ["The parameters are for atoms at rest. Velocities are for the γ ray of 73 keV. The splitting has the sign of eQVzz, for the ground level's tabulated quadrupole moment Q of +751 mb (Stone, IAEA, INDC(NDS)-0833, 2021).", "By Löwdin's projections in the DFT code, Ir's d orbitals hold 8.17 electrons, and dxy + dx²−y² − (dxz + dyz)/2 − dz² is −0.16, with z along the axis of Vzz. These counts move charge from anions to cations, so they compare only between sites with like neighbours, and to about 0.03 electron. A positive imbalance makes Vzz more positive, but uneven p orbitals, which aren't counted, often outweigh it.", "The isomer shift is against Ir metal, from the density at the nucleus by a straight line that is fitted to the measured shifts of 7 sites. So few sites make the known error itself unsure, and five of them are complex ions, which we calculated in salts of our own choice."]}, "run_times": {"this_property": ["r²SCAN+rVV10 single point with electric field gradients (5 atoms, 3,087 k-points): 51 s on 4 vCPUs (Intel Xeon).", "r²SCAN+rVV10 single point with electric field gradients on a coarser k-mesh as a check (5 atoms, 1,600 k-points): 18 s on 4 vCPUs (Intel Xeon).", "r²SCAN+rVV10 single point (5 atoms, 800 k-points): 9 s on 4 vCPUs (AMD EPYC).", "Together these used 5.2 vCPU-minutes."]}}